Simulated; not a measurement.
{"formula": "Mg3WN4", "space_group": "Pmn2_1", "property": "piezoelectric response", "method": {"name": "r²SCAN, from the Berry phases and stresses of strained cells, the Born charges and the vibrations at Γ, at 0 K", "program": "dft", "known_error": "In our tests of r²SCAN on three crystals like wurtzite, d₃₃ was 2 to 20% from the measured one, and a soft crystal's coefficients, or those whose electrons' and atoms' parts largely cancel, can be much further off."}, "notes": ["The coefficients are the independent ones of one domain, in Voigt's notation, with x along a and y in the plane of a and b. e is for a held strain, and d for a free crystal.", "The values leave out spin–orbit coupling.", "The remaining notes are on the crystal's structure and ground state.", "The gap in r²SCAN is typically 20 to 30% too narrow, by our tests."], "values": {"largest_longitudinal_e_C_per_m2": 1.32, "largest_longitudinal_d_pC_per_N": 14.3, "largest_shear_d_pC_per_N": 15.9, "size_of_hydrostatic_d_pC_per_N": 3.4, "largest_longitudinal_g_mV_m_per_N": 127, "largest_thickness_coupling_k2_percent": 10.9, "largest_shear_thickness_coupling_k2_percent": 13.0, "largest_clamped_film_e31f_C_per_m2": 1.26, "largest_harvesting_figure_GPa": 16.0, "e_C_per_m2": {"e15": 0.18, "e24": 0.26, "e31": 0.51, "e32": 0.45, "e33": -1.32}, "d_pC_per_N": {"d15": 2.5, "d24": 3.8, "d31": 5.7, "d32": 5.2, "d33": -14.3}, "elastic_constants_GPa": {"C11": 229, "C12": 102, "C13": 92.4, "C22": 227, "C23": 91.2, "C33": 162, "C44": 68.7, "C55": 73.5, "C66": 60.7}}, "structure": {"cell": {"a": 6.734, "b": 5.821, "c": 5.244}, "sites": [["Mg", "2a", 0, 0.1622, 0], ["Mg", "4b", 0.2477, 0.3312, 0.4994], ["W", "2a", 0, 0.8295, 0.4911], ["N", "2a", 0, 0.1361, 0.5978], ["N", "2a", 0, 0.8271, 0.1378], ["N", "4b", 0.2308, 0.6772, 0.5986]], "relaxed_in": "r²SCAN", "starting_structure": "a calculated one from the Open Quantum Materials Database"}, "ground_state": {"method": "r²SCAN", "program": "dft", "energy_above_hull_meV_per_atom": 0, "magnetic_order": "none"}, "notes_on_the_results": {"notes": ["The longitudinal e is largest in size along c, at −1.32 C/m². Of that, +0.67 comes from the electrons with the atoms held, and −1.99 from the atoms' shifts.", "A plate's most nearly longitudinal thickness vibration has a coupling k² of up to 10.9%, with the plate's normal along c. Along it, the static permittivity with the cell held is 10.0, and the stiffness against stretching is 162 GPa. A shear thickness vibration's k² is up to 13.0%, with the normal along (x, y, z) = (0.55, 0.00, 0.84).", "In a film that its substrate holds in the plane, the transverse coefficient e₃₁,f, which is the charge on its faces for a stretch in the plane, is up to 1.26 C/m² in size, with the film's normal along c. The harvesting figure e₃₁,f²/ε is up to 16.0 GPa, with the normal along c, where the film's relative permittivity is 11.2.", "In size, the largest longitudinal d is 14.3 pC/N, along c. The largest voltage coefficient g of a plate with electrodes on its faces, which is d over the free crystal's permittivity, both along its normal, is 127 mV m/N, along c. The largest shear coefficient of any cut is 15.9 pC/N in size, with the field along (x, y, z) = (0.56, 0.00, 0.83), and the shear in a plane that contains the field. The hydrostatic coefficient, which is the polarisation that an equal pressure on all sides gives, is 3.4 pC/N in size. For a field along the polar axis, in whichever sense gives the larger result, the least of the three principal strain coefficients is −5.7 pC/N."]}, "run_times": {"this_property": ["r²SCAN DFPT Γ-point phonons, permittivity and Born charges with their ground state (16 atoms, 48 k-points, 192-point k-mesh for the field's response in a reduced basis): 7.6 min on 16 vCPUs (AMD EPYC).", "r²SCAN single point with Berry-phase polarisation, 7 runs (16 atoms, 100 k-points): 59 to 74 s each on 4 vCPUs (Intel Xeon), summing to 8.0 min.", "Together these used 2.6 vCPU-hours."]}}